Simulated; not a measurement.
{"formula": "RbVO(P2O7)", "space_group": "P2_1/c", "property": "point defect", "of": {"defect": "interstitial O"}, "method": {"name": "r²SCAN supercell at one k-point, searched from several starting structures in PBEsol, corrected for its size, and set against HSE06's band edges", "program": "VASP 6.6.1, with our DFT code for the band edges and the permittivity, and pydefect 0.10.1 for the correction"}, "notes": ["Charges from +2 to −2 were calculated, in a supercell of 96 atoms whose images lie 9.4 Å apart. There, at one mean-value k-point, away from Γ, VASP relaxed 15 defect structures with PBEsol, and then, with r²SCAN, the best at each charge that the defect held. A relaxation stops, often at its first step in the second functional, once it is predicted to gain under 4 meV more in the first or 8 meV in the second, and that gain is counted. One that runs out of steps may have up to 50 meV left. The size correction (after Kumagai and Oba) uses a static permittivity of 5.5 to 11.6 by axis.", "Each charge's spin was chosen at a k-point that splits degenerate levels, and in PBEsol unless another came close there, so a higher one may be the true one. Only its likeliest places were calculated, so a lower one may have been missed. Only the nearest neighbours are listed, so longer bonds may be left out.", "The remaining notes are on the crystal's structure and ground state.", "In our tests on thirteen oxides of pentavalent V, the gap in r²SCAN was from 13% narrower than the measured one to 30% wider, and more often wider."], "caution": "Some of these results are doubtful; see the notes after them.", "structure": {"cell": {"a": 4.694, "b": 9.078, "c": 16.617, "beta": 91.62}, "sites": [["Rb", "4e", 0.1487, 0.1654, 0.4187], ["V", "4e", 0.1033, 0.0851, 0.1656], ["P", "4e", 0.3515, 0.0879, 0.7416], ["P", "4e", 0.4077, 0.7043, 0.9002], ["O", "4e", 0.0356, 0.0229, 0.8981], ["O", "4e", 0.0958, -0.0185, 0.7415], ["O", "4e", 0.1615, 0.739, 0.3459], ["O", "4e", 0.2846, 0.253, 0.2554], ["O", "4e", 0.3501, 0.1825, 0.0922], ["O", "4e", 0.3201, 0.6427, 0.9781], ["O", "4e", 0.4141, 0.5335, 0.7003], ["O", "4e", 0.4647, 0.0686, 0.6516]], "relaxed_in": "r²SCAN", "starting_structure": "a measured one from the Crystallography Open Database"}, "values": {"stable_charges": null, "transition_levels": null, "formation_energy_with_fermi_level_at_valence_band_top_eV": null, "formation_energy_with_fermi_level_in_mid_gap_eV": null}, "ground_state": {"method": "r²SCAN", "program": "our DFT code", "energy_above_hull_meV_per_atom": 0, "magnetic_order": "none"}, "notes_on_the_results": {"notes": ["The band edges are HSE06's, by our DFT code, 3.5 eV apart. Aligned by the mean electrostatic potential, HSE06's valence-band top lies 0.79 eV below r²SCAN's, and its conduction-band bottom 0.54 eV above r²SCAN's, whose gap is 2.16 eV with the supercell's settings. Unless it is said below, a deep level stays put while those edges move, so its depth changes by that edge's shift.", "The defect's levels aren't settled, since at a charge of −2 a run didn't finish or didn't settle, and at a charge of +2 the whole cell rearranged. Started from the same rearrangement, the perfect supercell gains nothing that matters in PBEsol, so the rearrangement is the defect's own, and reaches too far for this cell.", "The study goes on without counting those runs of the defect, so none of the numbers below is settled. That leaves no calculated state at a charge of −2, though one there may be stable. It may lie far lower, so any formation energy below may be far too high, and any charge beyond those that were calculated is a guess. As the Fermi level rises through the gap, the defect's charge goes from +1 to 0, then −1. (+1/0) lies 1.49 eV above the valence-band top and 2.00 eV below the conduction-band bottom. (0/−1) lies 2.80 eV above the valence-band top and 0.69 eV below the conduction-band bottom.", "At a charge of −1, with one unpaired electron and 42% of the atoms' spin on one V, it has 1 O at 1.40 Å. At a charge of 0, it has 1 O at 1.44 Å. At a charge of +1, with one unpaired electron and 82% of the atoms' spin on two O, it has 1 O at 1.28 Å.", "Formation energy, not settled: 2.47 eV with the Fermi level in mid-gap (0.99 eV at the valence-band top and 1.79 eV at the conduction-band bottom), under the conditions of growth that favour the defect most, with a chemical potential, counted from the element at 0 K, of −1.10 eV for O, in equilibrium with O₂ gas at 1000 K and 1 bar. Under the conditions that favour it least, it costs 0.28 eV more.", "At a charge of +1 the defect can capture an electron from the conduction-band bottom, which frees 2.00 eV. Its luminescence isn't settled, since its levels aren't, so these numbers are only for information. The atoms then move, by 3.4 amu^½ Å in mass-weighted distance, and give 1.33 eV to phonons, so the emission peaks at 0.67 eV. Of that relaxation, 0.27 eV is the correction for the cell's size, mostly for the ions' polarisation beyond it. The motion and its forces are only those within the cell. By the forces that set off that motion, the phonons' mean energy is 77 meV, and so the Huang–Rhys factor is 17. That makes the band 0.75 eV wide at half its height in the cold, and 0.79 eV at 300 K. The two states' parabolas cross 0.08 eV up, which is the classical barrier to capture without light. Any error in HSE06's gap passes into these energies.", "At a charge of +2 and −2 at least one starting structure didn't settle, or rearranged the whole cell, and is left out.", "These further numbers aren't settled. Another state at a charge of +2 isn't counted, since the whole cell rearranged. If it is counted, then by r²SCAN's own states, at +2, +1, 0 and −1, (+2/+1) lies 0.88 eV above the valence-band top.", "The remaining notes are on the crystal's structure and ground state.", "Learned potentials relaxed some other structures of this formula and put them higher, and DFT didn't calculate them, so one may still be lower."], "on_the_method": {"known_error": "This sort of defect wasn't checked systematically, but donors' levels deeper than 0.1 eV were 0.4 eV from measured ones on average, and anion vacancies' 0.6 eV; formation energies were 0.5 eV off for Schottky and Frenkel pairs, nearly all in halides, and a like calculation of neutral oxygen vacancies was 0.8 eV off."}}, "run_times": {"this_property": ["Our DFT code, r²SCAN single point (48 atoms, 16 k-points): 8 s on 16 vCPUs (AMD EPYC).", "Our DFT code, HSE06 single point (48 atoms, 20 k-points): 4.3 min on 32 vCPUs (Intel Xeon).", "Our DFT code, r²SCAN single point with band energies (48 atoms, 30 k-points, bands at 4 k-points): 14 s on 16 vCPUs (AMD EPYC).", "Our DFT code, r²SCAN DFPT Γ-point phonons, permittivity and Born charges with their ground state (48 atoms, 30 k-points, further k-points of its own for the field's response): 4.4 min on 16 vCPUs (AMD EPYC).", "pydefect, finite-size charge corrections, 13 runs: 2 to 4 s each on 4 vCPUs (AMD EPYC), summing to 34 s.", "Its runs, timed or not, include those on the perfect crystal, and any on an element, but not those behind its hull of competing phases."]}}